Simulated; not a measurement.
{"series": "Crystals in P6_222 with 3 B, 6 Pt and 3 X in the primitive cell: Hall coefficients", "what_changes": "the element X, and at times its site or the structure's type", "about": "These values are gathered from the members' own records, and the series may have further members that aren't given here. A pair of members is compared in the methods that have both. The methods disagree on it if two put it in opposite orders, each by more than any stated margin, and it's otherwise too close to tell if one is within that margin. Signs are counted likewise. A percentage is null where the mean size is within the margin. Agreement between methods doesn't show that they're right.", "quantities": [{"quantity": "the mean weak-field Hall coefficient at 295 K, for equal mean free paths, in 1e-10 m³/C", "methods_and_checks": ["Plane-wave PAW DFT, on perfect crystals at zero pressure, some of which may really be disordered, or stable only at another pressure or temperature. The main method is r²SCAN. Every method takes the main one's 0 K lattice. The transport is semiclassical, and the scattering isn't calculated: all states are assumed to have equal paths. The mean is a third of the Hall tensor's trace, and is negative for electrons. Our Hall coefficients missed their lab check, which was fixed beforehand for equal paths. In 15 nonmagnetic compounds at room temperature, two of them silicides and none an aluminide, the main method's differed from the measured ones by a median 59%, with one sign wrong, and 5 of 14 elements' signs were wrong too. For equal times the compounds' differed by 57%, with no sign wrong. With the phonons' own scattering they differed by 39%, with no sign wrong, in the 14 that gave a value. Most of the measurements are of films or were read off figures, and three doubtful ones were left out. Other studies of three of our worst misses, which we looked for only afterwards, differ from those used by up to tenfold and lie nearer to ours, so these figures may overstate our errors up to twofold."], "members": [{"member": "YPt2B (P6_222)", "note": "The mean Hall coefficient's sign depends on the scattering: r²SCAN's for equal paths is the opposite of that for equal times, and so may be wrong. In r²SCAN its bands' parts of the mean Hall coefficient for equal paths nearly cancel, so unequal scattering could change even its sign.", "r²SCAN": 6.86, "PBEsol": 10.6, "LAK": 3.83, "HSE06": 17.3, "r²SCAN with spin–orbit coupling": 4.2}, {"member": "LaPt2B (P6_222)", "note": "For a field along at least one axis, the Hall coefficient's sign depends on the scattering.", "r²SCAN": -6.19, "PBEsol": -6.4, "LAK": -5.87, "HSE06": -7.04, "r²SCAN with spin–orbit coupling": -5.53}, {"member": "LuPt2B (P6_222)", "note": "The mean Hall coefficient's sign depends on the scattering: r²SCAN's for equal paths is the opposite of that for equal times, and so may be wrong.", "r²SCAN": 20.4, "PBEsol": 19.2, "LAK": 21.1, "HSE06": 25.6, "r²SCAN with spin–orbit coupling": 25.8}], "agreement": {"margin": 0.05, "all methods": {"on_each_member's_sign": {"agree": 3, "disagree": 0}, "on_each_pair's_order": {"agree": 3, "disagree": 0}}, "PBEsol against r²SCAN": {"on_each_member's_sign": {"agree": 3, "disagree": 0}, "on_each_pair's_order": {"agree": 3, "disagree": 0}, "mean_difference": 0.777, "mean_absolute_difference_as_percent_of_the_mean_size": 15.4, "mean_absolute_difference_in_changes_between_members_as_percent_of_their_mean_size": 18.6}, "LAK against r²SCAN": {"on_each_member's_sign": {"agree": 3, "disagree": 0}, "on_each_pair's_order": {"agree": 3, "disagree": 0}, "mean_difference": -0.67, "mean_absolute_difference_as_percent_of_the_mean_size": 12.1, "mean_absolute_difference_in_changes_between_members_as_percent_of_their_mean_size": 14.0}, "HSE06 against r²SCAN": {"on_each_member's_sign": {"agree": 3, "disagree": 0}, "on_each_pair's_order": {"agree": 3, "disagree": 0}, "mean_difference": 4.93, "mean_absolute_difference_as_percent_of_the_mean_size": 49.3, "mean_absolute_difference_in_changes_between_members_as_percent_of_their_mean_size": 42.5}, "r²SCAN with spin–orbit coupling against r²SCAN": {"on_each_member's_sign": {"agree": 3, "disagree": 0}, "on_each_pair's_order": {"agree": 3, "disagree": 0}, "mean_difference": 1.13, "mean_absolute_difference_as_percent_of_the_mean_size": 26.1, "mean_absolute_difference_in_changes_between_members_as_percent_of_their_mean_size": 30.3}}}, {"quantity": "the mean weak-field Hall coefficient at 295 K, for equal relaxation times, in 1e-10 m³/C", "methods_and_checks": ["Plane-wave PAW DFT, on perfect crystals at zero pressure, some of which may really be disordered, or stable only at another pressure or temperature. The main method is r²SCAN. Every method takes the main one's 0 K lattice. The transport is semiclassical, and the scattering isn't calculated: all states are assumed to have equal times. The mean is a third of the Hall tensor's trace, and is negative for electrons. Our Hall coefficients missed their lab check, which was fixed beforehand for equal paths. In 15 nonmagnetic compounds at room temperature, two of them silicides and none an aluminide, the main method's differed from the measured ones by a median 59%, with one sign wrong, and 5 of 14 elements' signs were wrong too. For equal times the compounds' differed by 57%, with no sign wrong. With the phonons' own scattering they differed by 39%, with no sign wrong, in the 14 that gave a value. Most of the measurements are of films or were read off figures, and three doubtful ones were left out. Other studies of three of our worst misses, which we looked for only afterwards, differ from those used by up to tenfold and lie nearer to ours, so these figures may overstate our errors up to twofold."], "members": [{"member": "YPt2B (P6_222)", "note": "The mean Hall coefficient's sign depends on the scattering: r²SCAN's for equal paths is the opposite of that for equal times, and so may be wrong. In r²SCAN its bands' parts of the mean Hall coefficient for equal paths nearly cancel, so unequal scattering could change even its sign.", "r²SCAN": -35.0, "PBEsol": -31.4, "LAK": -39.0, "HSE06": -29.4, "r²SCAN with spin–orbit coupling": -26.3}, {"member": "LaPt2B (P6_222)", "note": "For a field along at least one axis, the Hall coefficient's sign depends on the scattering.", "r²SCAN": -10.2, "PBEsol": -10.4, "LAK": -9.96, "HSE06": -15.8, "r²SCAN with spin–orbit coupling": -10.2}, {"member": "LuPt2B (P6_222)", "note": "The mean Hall coefficient's sign depends on the scattering: r²SCAN's for equal paths is the opposite of that for equal times, and so may be wrong.", "r²SCAN": -2.93, "PBEsol": -2.63, "LAK": -1.33, "HSE06": -2.41, "r²SCAN with spin–orbit coupling": -1.82}], "agreement": {"margin": 0.05, "all methods": {"on_each_member's_sign": {"agree": 3, "disagree": 0}, "on_each_pair's_order": {"agree": 3, "disagree": 0}}, "PBEsol against r²SCAN": {"on_each_member's_sign": {"agree": 3, "disagree": 0}, "on_each_pair's_order": {"agree": 3, "disagree": 0}, "mean_difference": 1.23, "mean_absolute_difference_as_percent_of_the_mean_size": 8.5, "mean_absolute_difference_in_changes_between_members_as_percent_of_their_mean_size": 11.8}, "LAK against r²SCAN": {"on_each_member's_sign": {"agree": 3, "disagree": 0}, "on_each_pair's_order": {"agree": 3, "disagree": 0}, "mean_difference": -0.72, "mean_absolute_difference_as_percent_of_the_mean_size": 12.1, "mean_absolute_difference_in_changes_between_members_as_percent_of_their_mean_size": 17.5}, "HSE06 against r²SCAN": {"on_each_member's_sign": {"agree": 3, "disagree": 0}, "on_each_pair's_order": {"agree": 3, "disagree": 0}, "mean_difference": 0.173, "mean_absolute_difference_as_percent_of_the_mean_size": 24.4, "mean_absolute_difference_in_changes_between_members_as_percent_of_their_mean_size": 34.9}, "r²SCAN with spin–orbit coupling against r²SCAN": {"on_each_member's_sign": {"agree": 3, "disagree": 0}, "on_each_pair's_order": {"agree": 3, "disagree": 0}, "mean_difference": 3.27, "mean_absolute_difference_as_percent_of_the_mean_size": 20.4, "mean_absolute_difference_in_changes_between_members_as_percent_of_their_mean_size": 27.1}}}, {"quantity": "the transverse magnetoresistance at 295 K, in 10 T and for a path of 10 nm, in %", "methods_and_checks": ["Plane-wave PAW DFT, on perfect crystals at zero pressure, some of which may really be disordered, or stable only at another pressure or temperature. The main method is r²SCAN. Every method takes the main one's 0 K lattice. The transport is semiclassical, and the scattering isn't calculated: all states are assumed to have equal paths. It's a mean over three axes at right angles, and has no lab check."], "members": [{"member": "YPt2B (P6_222)", "r²SCAN": 2.4, "PBEsol": 2.3, "LAK": 2.4, "HSE06": 2.4, "r²SCAN with spin–orbit coupling": 2.7}, {"member": "LaPt2B (P6_222)", "r²SCAN": 1.4, "PBEsol": 1.4, "LAK": 1.4, "HSE06": 1.5, "r²SCAN with spin–orbit coupling": 1.4}, {"member": "LuPt2B (P6_222)", "r²SCAN": 2.7, "PBEsol": 2.7, "LAK": 2.7, "HSE06": 2.6, "r²SCAN with spin–orbit coupling": 2.9}], "agreement": {"margin": 0.01, "all methods": {"on_each_member's_sign": {"agree": 3, "disagree": 0}, "on_each_pair's_order": {"agree": 3, "disagree": 0}}, "PBEsol against r²SCAN": {"on_each_member's_sign": {"agree": 3, "disagree": 0}, "on_each_pair's_order": {"agree": 3, "disagree": 0}, "mean_difference": -0.0333, "mean_absolute_difference_as_percent_of_the_mean_size": 1.5, "mean_absolute_difference_in_changes_between_members_as_percent_of_their_mean_size": 7.7}, "LAK against r²SCAN": {"on_each_member's_sign": {"agree": 3, "disagree": 0}, "on_each_pair's_order": {"agree": 3, "disagree": 0}, "mean_difference": 0.0, "mean_absolute_difference_as_percent_of_the_mean_size": 0.0, "mean_absolute_difference_in_changes_between_members_as_percent_of_their_mean_size": 0.0}, "HSE06 against r²SCAN": {"on_each_member's_sign": {"agree": 3, "disagree": 0}, "on_each_pair's_order": {"agree": 3, "disagree": 0}, "mean_difference": 0.0, "mean_absolute_difference_as_percent_of_the_mean_size": 3.1, "mean_absolute_difference_in_changes_between_members_as_percent_of_their_mean_size": 15.4}, "r²SCAN with spin–orbit coupling against r²SCAN": {"on_each_member's_sign": {"agree": 3, "disagree": 0}, "on_each_pair's_order": {"agree": 3, "disagree": 0}, "mean_difference": 0.167, "mean_absolute_difference_as_percent_of_the_mean_size": 7.7, "mean_absolute_difference_in_changes_between_members_as_percent_of_their_mean_size": 23.1}}}]}